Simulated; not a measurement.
{"formula": "Lu2Ru0.25Ti1.75O7", "space_group": "Fd-3m", "property": "random alloy", "of": {"alloy": "Lu2(Ru1-xTix)2O7", "x": 0.875}, "method": {"name": "r²SCAN on a special quasirandom cell of 88 atoms, at 0 K and without the entropy of mixing; the gap is HSE06's without spin–orbit coupling, from that cell's highest filled level to its lowest empty one", "program": "The DFT code, and icet 4.0 for the arrangement", "known_error": "In our one test on a magnet of a 4d or 5d metal HSE06's gap was about 2 eV wider than the measured one, and in 44 magnetic insulators of 3d metals it missed by 0.7 eV on average."}, "notes": ["The gap is that of one small arrangement, whose outermost levels may lie on a few atoms, so it can differ in a larger cell.", "In our tests two codes' mixing energies differed by up to 1.3 meV per atom, which here would be 0.07 eV in the interaction parameter.", "Without a U, r²SCAN's gap in a compound with moments on an open d shell can be several times too narrow, or missing.", "HSE06 can hold up the moments of an open d shell, and open a false gap in a compound that is really a metal, or make a real gap far too wide.", "r²SCAN can choose the wrong magnetic order for an end member, or give one to a crystal that really has none.", "Spin–orbit coupling is left out, though it is strong on Ru, and can change or remove the moments, and with them the order and any gap.", "The cell holds only 2 Ru atoms, so it is a rough stand-in for a random alloy.", "The distances are means over each shared site's 6 nearest atoms in the structure that is given, and leave out any bond that the cell has formed since.", "The formation energy is relative to hcp Lu (ferromagnetic in r²SCAN, unlike the real metal; the moments lower that metal by about 25 meV per Lu atom), hcp Ru, ω-Ti (lower in r²SCAN than its usual form) and O₂ molecules."], "caution": "Some of these results are doubtful; see the notes after them.", "structure": {"origin_choice": 2, "cell": {"a": 10.026}, "sites": [["Lu", "16c", 0, 0, 0], [{"Ru": 0.125, "Ti": 0.875}, "16d", 0.5, 0.5, 0.5], ["O", "8a", 0.125, 0.125, 0.125], ["O", "48f", 0.418, 0.125, 0.125]], "relaxed_in": "r²SCAN", "starting_structure": "one between the relaxed Lu2Ru2O7 and Lu2Ti2O7, both begun in the structure of Lu2Ru2O7, which is a calculated one from the Materials Project"}, "values": {"band_gap_eV": 2.46, "mixing_energy_meV_per_atom": 3.1, "interaction_parameter_eV_per_shared_site": 0.158, "formation_energy_eV_per_atom": -3.447, "net_spin_moment_μB_per_atom": 0.0, "mean_sizes_of_spin_moments_in_atomic_spheres_μB": {"Ru": 1.2}, "density_g_per_cm3": 7.53, "volume_Å3_per_atom": 11.45, "volume_above_vegards_law_percent": 0.6, "mean_lengths_of_the_given_structures_bonds_Å": {"Ru–O": 1.99, "Ti–O": 1.95}}, "ground_state": {"method": "r²SCAN", "program": "dft", "energy_above_hull_meV_per_atom": 20}, "notes_on_the_results": {"notes": ["The cell didn't keep the structure that is given, since the atoms of one kind of site moved 0.18 Å together, so its values are those of a distorted form.", "By a learned potential, Lu2Ti2O7 would distort in this structure and gain 4 meV per atom. Its energy and volume leave that out, while the alloy's cell was free to distort, so the mixing energy may be too low, and the departure from Vegard's law may be the distortion's.", "Among measured and predicted phases the hull is of Lu2Ti2O7 (P2_1) and Lu2Ru2O7 (Fd-3m), and lies 17 meV per atom below the end members in this structure, from which the mixing energy is taken.", "The cell's spins were started in the antiferromagnetic order that was found for Lu2Ru2O7. No other start was tried, so a lower state may exist, and a real alloy's spins may be disordered. The mixing energy is taken from each end member's own lowest state, which for Lu2Ti2O7 has no moments.", "The structure is the supercell's average, in Lu2Ru2O7's symmetry, and the atoms lie up to 0.33 Å from its sites. A learned potential took the relaxation's first steps, and DFT finished it."]}, "run_times": {"this_property": ["r²SCAN single point, 4 runs (22 atoms): from 10 s (5×5×5 k-mesh, light settings) to 20 s (128 k-points, spin-polarised, light settings) on 4 vCPUs (AMD EPYC), summing to 62 s.", "r²SCAN single point, 10 runs (spin-polarised): from 8 s (22 atoms, 5×5×5 k-mesh, light settings) to 67 s (44 atoms, 245 k-points) on 16 vCPUs (AMD EPYC), summing to 4.5 min.", "r²SCAN relaxation, 3 runs (spin-polarised): from 13 s (22 atoms, 6×6×6 k-mesh, 5 steps) to 1.7 min (44 atoms, 72 k-points, 6 steps) on 16 vCPUs (AMD EPYC), summing to 3.1 min.", "r²SCAN single point with band energies, 2 runs (44 atoms, 72 k-points, spin-polarised): 51 s (bands at 8 k-points) and 97 s (bands at 48 k-points) on 16 vCPUs (AMD EPYC).", "The learned potential PET-MAD, first guess at the structure, which DFT may not use (22 atoms): 10 s on 4 vCPUs (AMD EPYC).", "r²SCAN single point, 2 runs (22 atoms): 14 s (4×4×4 k-mesh, spin-polarised) and 14 s (6×6×6 k-mesh) on 4 vCPUs (AMD EPYC).", "r²SCAN single point (88 atoms, 45 k-points, spin-polarised): 5.5 min on 16 vCPUs (AMD EPYC).", "r²SCAN relaxation (22 atoms, 4×4×4 k-mesh, 5 steps): 14 s on 4 vCPUs (AMD EPYC).", "r²SCAN relaxation (88 atoms, 3×3×3 k-mesh, spin-polarised, 5 steps): 8.3 min on 16 vCPUs (AMD EPYC).", "r²SCAN single point with band energies, 2 runs (22 atoms, 4×4×4 k-mesh): 10 s (bands at 5 k-points) and 14 s (bands at 20 k-points) on 4 vCPUs (AMD EPYC).", "r²SCAN single point with band energies, 3 runs (88 atoms, 45 k-points, spin-polarised): from 8.6 min (bands at 63 k-points) to 9.4 min (bands at 51 k-points) on 16 vCPUs (AMD EPYC), summing to 27 min.", "The learned potential PET-OMat, relaxations of the shaken end members, with the choice of their supercell (88 atoms): 2.1 min on 4 vCPUs (AMD EPYC).", "icet and the learned potential PET-OMat, search for a special quasirandom structure, and its relaxation to start DFT from (88 atoms): 2.2 min on 4 vCPUs (AMD EPYC).", "r²SCAN relaxation, unconverged (88 atoms, 3×3×3 k-mesh, spin-polarised, 6 steps): 12 min on 16 vCPUs (AMD EPYC).", "HSE06 single point with band energies (88 atoms, 8 k-points, bands at 2 k-points, spin-polarised): 5.6 min on 32 vCPUs (AMD EPYC).", "Together these used 20 vCPU-hours.", "Its runs, timed or not, include those on its pure end members."]}}